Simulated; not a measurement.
{"formula": "MgSb2O4", "space_group": "P4_2/mbc", "property": "band gap's change with temperature", "method": {"name": "the non-adiabatic theory of Allen, Heine and Cardona, with r²SCAN's electrons and harmonic phonons from displaced atoms in a supercell, and a learned potential's thermal expansion", "program": "VASP 6.6.1, with our DFT code for the Born charges, the electronic permittivity and the expansion's effect on the gap; UPET 0.3.1 for the learned potentials; phonopy 4.13.0 to test the phonons; and our own scripts for the force constants, the longest polar waves, Fröhlich's estimate and the expansion", "known_error": "In our tests on tetrahedral group IV, III–V and II–VI semiconductors, 12 slopes near 300 K were typically 12% off measurement, mostly too gentle, and 15 zero-point shifts 40% off (most against the values in Miglio et al., arXiv:2011.12765), mostly too large in size, but other crystals may err far more: in LiH the method missed nearly all of the gap's measured fall from 0 to 300 K."}, "notes": ["Each shift, and each change of the cell, is from the static crystal, whose atoms are at rest. A band edge's shift is positive upward in energy. The edges' wave vectors are the ground state's, and a real or warm crystal may order its valleys otherwise. Excitons, spin–orbit coupling and the phonons' anharmonicity are left out.", "The thermal expansion is by the quasi-harmonic approximation to first order, in the learned potential PET-MAD, on a structure that the potential relaxed and DFT didn't. Its strains are put on the cell that is given, and DFT gives their effect on the gap.", "Such potentials' expansions are typically 10 to 20% off measurement, and sometimes far more, and they often err on which axis expands more.", "The phonons were calculated in one supercell, of 56 atoms and with one wave vector for its electrons, and interpolated to a mesh of 10×10×12, with a correction for longer polar waves.", "A broadening of the levels by 20 meV leaves the polar phonons' part of the slope unsure by about 20%, and usually too steep.", "With Sb, spin–orbit coupling can change an edge and its shift.", "Fröhlich's binding, αħω, is what the field of the polar phonons alone would give a carrier at its band edge, and is only for comparison. Its mass is the square of the mean of √m over directions and over the edge's bands, a polar phonon's energy from the edge.", "The gap at 300 K is the ground state's gap without spin–orbit coupling plus the shift, so it has that gap's error.", "The remaining notes are on the crystal's structure and ground state.", "The gap in r²SCAN is typically 20 to 30% too narrow, by our tests."], "caution": "Some of these results are doubtful; see the notes after them.", "values": {"slope_at_300_K_meV_per_K": -0.45, "zero_point_shift_meV": -306, "shift_at_300_K_meV": -381, "change_from_0_to_300_K_meV": -75, "band_gap_at_300_K_in_r²SCAN_eV": 2.44, "by_vibrations_at_a_fixed_lattice": {"slope_at_300_K_meV_per_K": -0.51, "zero_point_shift_meV": -329, "shift_at_300_K_meV": -414}, "by_thermal_expansion": {"slope_at_300_K_meV_per_K": 0.06, "zero_point_shift_meV": 23, "shift_at_300_K_meV": 32}, "valence_edge_at_a_fixed_lattice": {"at": "Γ", "slope_at_300_K_meV_per_K": 0.24, "zero_point_shift_meV": 164, "shift_at_300_K_meV": 208}, "conduction_edge_at_a_fixed_lattice": {"at": "Γ", "slope_at_300_K_meV_per_K": -0.27, "zero_point_shift_meV": -165, "shift_at_300_K_meV": -205}, "frohlich_coupling": {"hole": 3.1, "electron": 2.5}, "frohlich_binding_meV": {"hole": 173, "electron": 139}, "frohlich_mass_m_e": {"hole": 2.2, "electron": 1.5}, "mean_electronic_permittivity": 4.2, "mean_static_permittivity": 9.0, "mean_polar_phonon_meV": 56, "mean_phonon_meV": 42, "rms_displacement_along_one_axis_pm": {"O": {"0 K": 6.0, "300 K": 10.4}, "Mg": {"0 K": 5.0, "300 K": 8.4}, "Sb": {"0 K": 3.6, "300 K": 8.9}}, "volume_change_in_a_learned_potential_percent": {"0 K": 0.72, "300 K": 0.89}, "axes_change_at_300_K_in_a_learned_potential_percent": {"a": 0.33, "c": 0.23}}, "structure": {"cell": {"a": 8.506, "c": 5.957}, "sites": [["Mg", "4d", 0, 0.5, 0.25], ["Sb", "8h", 0.1651, 0.1751, 0], ["O", "8g", 0.1773, 0.6773, 0.25], ["O", "8h", 0.1341, 0.4002, 0]], "relaxed_in": "r²SCAN", "starting_structure": "a calculated one from the Materials Project"}, "ground_state": {"method": "r²SCAN", "program": "our DFT code", "energy_above_hull_meV_per_atom": 0, "band_gap_eV": 2.82, "band_gap_with_spin_orbit_eV": 2.8, "magnetic_order": "none"}, "notes_on_the_results": {"notes": ["The crystal distorts, or has imaginary modes at rest or under a slight strain, in the learned potential PET-OMAD, which relaxes the structure in place of DFT.", "A second learned potential, PET-OMat, gives its own expansion, likewise of a structure that it relaxed, which moves the gap by +8 meV at 0 K and +15 meV at 300 K, with a slope of +0.037 meV/K.", "Halving that mesh moves the shifts at 0 and 300 K by 16 and 7 meV, and the slope by 0.05 meV/K.", "In VASP's runs for the vibrations, the gap between the wave vectors of the ground state's edges is 2.81 eV before any shift."]}, "run_times": {"this_property": ["Our DFT code, r²SCAN single point, 8 runs (28 atoms): from 13 s (90 k-points) to 27 s (54 k-points) on 4 vCPUs, summing to 2.5 min.", "Our DFT code, r²SCAN DFPT permittivity and Born charges with their ground state (28 atoms, 54 k-points, further k-points of its own for the field's response): 85 s on 4 vCPUs (Intel Xeon 6975P-C).", "The learned potential PET-OMAD, relaxation, and quasi-harmonic phonons in supercells (28-atom unit cell): 4.3 min on 4 vCPUs (AMD EPYC).", "The learned potential PET-MAD, relaxation, and quasi-harmonic phonons in supercells (28-atom unit cell): 6.8 min on 4 vCPUs (AMD EPYC).", "Our DFT code, r²SCAN single point with band energies, 7 runs (28 atoms, 24 k-points, bands at 30 k-points): 8 to 17 s each on 16 vCPUs (Intel Xeon), summing to 78 s.", "The learned potential PET-OMat, relaxation, and quasi-harmonic phonons in supercells (28-atom unit cell): 4.2 min on 4 vCPUs (AMD EPYC)."]}}